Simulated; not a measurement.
{"formula": "HgGeS", "space_group": "P3m1", "property": "Pockels effect", "method": {"name": "r²SCAN perturbation theory for χ⁽²⁾, the Raman tensors and the Born charges, and r²SCAN+rVV10 finite displacements for the vibrations at Γ, in a clamped cell at 0 K and at low optical frequency", "program": "The DFT code, with our own scripts for combining those by Veithen, Gonze and Ghosez's formula", "known_error": "In our tests on three crystals whose gaps in r²SCAN are under 1.5 eV, CdSe's r was 0.9 times the measured one, GaAs's 1.4 times, and CuCl's had the wrong sign."}, "notes": ["r is in Voigt's notation, with x along a and z along c. Symmetry gives the entries that aren't listed, and all change sign in the inverted crystal.", "Each largest value is over all polarisations of the light and directions of the field. The field's sense, which isn't given, is the one that makes r positive, and its parts' signs follow that.", "A field E changes the refractive index n by −n³rE/2.", "The tests that give the known error had no compound of Hg.", "The values leave out spin–orbit coupling.", "The remaining notes are on the crystal's structure and ground state.", "Without spin–orbit coupling, a narrow gap in r²SCAN+rVV10 of a compound of Sb, Te, Hg or Tl can be too wide as well as too narrow."], "structure": {"cell": {"a": 3.438, "c": 7.331}, "sites": [["Hg", "1a", 0, 0, 0], ["Ge", "1b", "1/3", "2/3", 0.3986], ["S", "1c", "2/3", "1/3", 0.5833]], "relaxed_in": "r²SCAN+rVV10", "starting_structure": "a calculated one from the Alexandria database"}, "values": {"largest_r_pm_per_V": 3.83, "largest_n3r_pm_per_V": 152, "largest_n3r_over_the_permittivity_along_the_field_pm_per_V": 10.3, "of_the_largest_r": {"light_polarised": "at θ = 65° from z and φ = −30° from x", "field": "at θ = 79° from z and φ = −30° from x", "electrons_part_pm_per_V": 1.18, "ions_part_pm_per_V": 2.65, "clamped_permittivity_along_the_field": 15.1, "vibrations_that_give_most": [{"frequency_cm-1": 247, "part_pm_per_V": 1.73, "kinetic_energy": "70% on S and 30% on Ge"}, {"frequency_cm-1": 22, "part_pm_per_V": 0.77, "kinetic_energy": "46% on Ge, 34% on Hg and 19% on S"}]}, "of_the_largest_n3r_over_the_permittivity": {"light_polarised": "at θ = 71° from z and φ = −30° from x", "field": "at θ = 60° from z and φ = −30° from x", "refractive_index": 3.423, "r_pm_per_V": 3.54, "electrons_part_pm_per_V": 1.14, "ions_part_pm_per_V": 2.4, "clamped_permittivity_along_the_field": 13.8, "vibrations_that_give_most": [{"frequency_cm-1": 247, "part_pm_per_V": 1.41, "kinetic_energy": "70% on S and 30% on Ge"}, {"frequency_cm-1": 22, "part_pm_per_V": 0.64, "kinetic_energy": "46% on Ge, 34% on Hg and 19% on S"}]}, "r_pm_per_V": {"r22": 3.03, "r33": 1.91, "r51": 1.66, "r13": 0.46}, "electrons_parts_pm_per_V": {"r22": 1.66, "r33": 0.22, "r51": -0.19, "r13": -0.14}, "ions_parts_pm_per_V": {"r22": 1.37, "r33": 1.69, "r51": 1.85, "r13": 0.6}, "refractive_indices_for_light_polarised": {"across c": 3.487, "along c": 2.989}}, "ground_state": {"method": "r²SCAN+rVV10", "program": "dft", "energy_above_hull_meV_per_atom": 83, "magnetic_order": "none"}, "notes_on_the_results": {"notes": ["The electrons' response keeps r²SCAN's own gap, which is about 1.2 eV on its k-mesh, though a mesh can miss the band edges. The cell is clamped, as above its acoustic resonances, so the part that a piezoelectric strain adds is left out.", "The product n³r is largest for about the same light and field as r."]}, "run_times": {"this_property": ["r²SCAN DFPT Raman tensors and χ⁽²⁾ with their ground state (3 atoms, 196 k-points, 2,916-point k-mesh for the density and further k-points of its own for the field's response): 1.9 min on 16 vCPUs (AMD EPYC).", "r²SCAN+rVV10 finite-difference Γ-point phonons with their ground state (3 atoms, 243 k-points): 31 s on 4 vCPUs (AMD EPYC).", "r²SCAN DFPT permittivity and Born charges with their ground state (3 atoms, 243 k-points, 1,944-point k-mesh for the density and further k-points of its own for the field's response): 84 s on 4 vCPUs (AMD EPYC).", "Together these used 38 vCPU-minutes."]}}